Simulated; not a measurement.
{"formula": "C28H46Pb", "space_group": "P-1", "property": "Bader charges", "method": {"name": "r²SCAN+rVV10, with Bader's analysis of the density", "program": "our DFT code", "known_error": "In our tests on over 100 crystals, our DFT code's and VASP's mean charges of an element differed by 0.01 e in the median, and by about 0.3 e at most, in perchlorates, where our DFT code's match a calculation with all the electrons."}, "notes": ["Sites are numbered by element in the order of the structure's list, and are given only where an element's atoms differ by 0.05 e or more.", "A Bader charge is not an oxidation state: in a salt it's usually smaller, and in an alloy it also counts how the atoms share the space.", "Our own script averages the atoms' charges, and gives any maximum of the density on a bond between two like atoms of a non-metal or metalloid to those atoms.", "The values leave out spin–orbit coupling.", "The remaining notes are on the crystal's structure and ground state.", "In a crystal of molecules, the gap in r²SCAN+rVV10 was typically 35 to 45% narrower than by G₀W₀ in our tests.", "With spin–orbit coupling a gap in r²SCAN+rVV10 is usually too narrow, so it needn't be nearer the real one than the gap without."], "structure": {"cell": {"a": 8.266, "b": 9.324, "c": 9.49, "alpha": 74.48, "beta": 85.64, "gamma": 63.42}, "sites": [["Pb", "1a", 0, 0, 0], ["C", "2i", 0.0198, 0.2439, 0.25], ["C", "2i", 0.0666, 0.5969, 0.6975], ["C", "2i", 0.1152, 0.7633, 0.8421], ["C", "2i", 0.1723, 0.6702, 0.9898], ["C", "2i", 0.1914, 0.2316, 0.17], ["C", "2i", 0.219, 0.8534, 0.7954], ["C", "2i", 0.21, 0.9652, 0.6458], ["C", "2i", 0.2549, 0.1059, 0.6509], ["C", "2i", 0.3029, 0.5782, 0.3053], ["C", "2i", 0.3119, 0.6993, 0.0353], ["C", "2i", 0.3395, 0.813, 0.9146], ["C", "2i", 0.3372, 0.8648, 0.5447], ["C", "2i", 0.4162, 0.6201, 0.1811], ["C", "2i", 0.4919, 0.729, 0.2174], ["H", "2i", 0.0274, 0.4071, 0.3748], ["H", "2i", 0.0589, 0.1383, 0.3473], ["H", "2i", 0.1072, 0.4873, 0.791], ["H", "2i", 0.0711, 0.0214, 0.5986], ["H", "2i", 0.1194, 0.5885, 0.0562], ["H", "2i", 0.1601, 0.3337, 0.0709], ["H", "2i", 0.1877, 0.5874, 0.6381], ["H", "2i", 0.1636, 0.1832, 0.7191], ["H", "2i", 0.1869, 0.6913, 0.3197], ["H", "2i", 0.2508, 0.4965, 0.2847], ["H", "2i", 0.2453, 0.1859, 0.541], ["H", "2i", 0.2602, 0.1156, 0.1369], ["H", "2i", 0.2871, 0.2375, 0.2391], ["H", "2i", 0.3002, 0.7707, 0.5305], ["H", "2i", 0.3351, 0.9453, 0.4367], ["H", "2i", 0.3842, 0.5154, 0.4086], ["H", "2i", 0.3932, 0.0567, 0.695], ["H", "2i", 0.3811, 0.8486, 0.2232], ["H", "2i", 0.4367, 0.8613, 0.9133], ["H", "2i", 0.4169, 0.2469, 0.8646], ["H", "2i", 0.4331, 0.3291, 0.6767], ["H", "2i", 0.4763, 0.801, 0.5912], ["H", "2i", 0.5314, 0.5026, 0.1733]], "relaxed_in": "r²SCAN+rVV10", "starting_structure": "a measured one from the Crystallography Open Database"}, "values": {"mean_charges_e": {"Pb": 0.93, "C": -0.04, "H": 0.0}, "charges_of_unlike_sites_e": {"C1": 0.09, "C2": -0.01, "C3": -0.12, "C4": -0.17, "C5": -0.02, "C6": -0.12, "C7": 0.09, "C8": -0.01, "C9": -0.01, "C10": -0.1, "C11": -0.17, "C12": -0.01, "C13": 0.08, "C14": -0.01, "H1": 0.0, "H2": -0.01, "H3": 0.0, "H4": -0.02, "H5": 0.03, "H6": 0.0, "H7": 0.01, "H8": -0.01, "H9": -0.01, "H10": 0.0, "H11": 0.0, "H12": -0.01, "H13": 0.0, "H14": 0.0, "H15": 0.0, "H16": -0.01, "H17": 0.01, "H18": -0.02, "H19": 0.04, "H20": 0.0, "H21": 0.0, "H22": 0.0, "H23": 0.03}, "mean_basin_volumes_Å3": {"Pb": 31.0, "C": 9.3, "H": 7.1}}, "ground_state": {"method": "r²SCAN+rVV10", "program": "our DFT code", "energy_above_hull_meV_per_atom": 84, "magnetic_order": "none"}, "notes_on_the_results": {"notes": ["The remaining notes are on the crystal's structure and ground state.", "Its volume ends 5% smaller than in the measured structure from which it began. The calculation leaves out thermal and zero-point expansion."]}, "run_times": {"this_property": ["Our DFT code, r²SCAN+rVV10 single point with Bader charges (75 atoms, 64 k-points): 55 s on 16 vCPUs (Intel Xeon)."]}}